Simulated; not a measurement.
{"formula": "Sr3LaCo2Ta2O12", "space_group": "Pm", "property": "effective masses", "method": {"name": "r²SCAN+U without spin–orbit coupling or phonons, as the bare bands' conductivity masses, averaged over each edge's carriers at 300 K", "program": "The DFT code and BoltzTraP2 26.3.1"}, "notes": ["A carrier's mass is the harmonic mean over directions.", "The distance to the next band is the least at one k-point, among the states within 0.1 eV of the edge.", "Spin–orbit coupling on its heavy atoms can change the masses markedly.", "The moments are held in their order, which a real crystal may have lost at 300 K. Another order, even of nearly the same energy, can halve or double a heavy mass.", "Values are capped at 50 mₑ. A heavier mass is only rough, and the interpolation's noise can make it far too light.", "These masses can depend strongly on the U, and with the same U two codes differed by a quarter in one of our tests. Real carriers in such a crystal may hop as small polarons, which are left out.", "The remaining notes are on the crystal's structure and ground state.", "In our tests on oxides, the gap in r²SCAN with a U missed measured ones by 0.5 eV on average, and was about as often too wide as too narrow.", "r²SCAN+U can choose the wrong magnetic order, or give one to a crystal that really has none.", "With a U, an order of the d orbitals can distort a crystal far more than it really does."], "caution": "Some of these results are doubtful; see the notes after them.", "values": {"electron_mass_mₑ": "over 50", "electron_masses_by_direction_mₑ": {"along b": 41, "along a": 50, "along c": "over 50"}, "electron_density_of_states_mass_mₑ": 15, "effective_density_of_conduction_states_at_300_K_per_cm3": 1.5e+21, "distance_to_the_next_conduction_band_of_its_spin_eV": 0.0, "hole_mass_mₑ": 4.6, "hole_masses_by_direction_mₑ": {"along a": 3.0, "along b": 3.1, "along c": "over 50"}, "hole_density_of_states_mass_mₑ": 3.0, "effective_density_of_valence_states_at_300_K_per_cm3": 1.3e+20, "distance_to_the_next_valence_band_of_its_spin_eV": 0.06}, "structure": {"cell": {"a": 5.701, "b": 5.632, "c": 15.727, "beta": 90.03}, "sites": [["Sr", "1a", 0, 0, 0], ["Sr", "1a", 0.0059, 0, 0.2508], ["Sr", "1a", 0.0149, 0, 0.7525], ["Sr", "1b", 0.4965, 0.5, 0.7513], ["Sr", "1b", 0.4988, 0.5, 0.2498], ["Sr", "1b", 0.5139, 0.5, 0.501], ["La", "1a", 0.0093, 0, 0.5018], ["La", "1b", 0.5081, 0.5, 0.9999], ["Co", "1a", 0.5013, 0, 0.1308], ["Co", "1a", 0.5059, 0, 0.3748], ["Co", "1a", 0.5086, 0, 0.6222], ["Co", "1b", 0.0033, 0.5, 0.8767], ["Ta", "1a", 0.5043, 0, 0.8751], ["Ta", "1b", 0.006, 0.5, 0.124], ["Ta", "1b", 0.0066, 0.5, 0.6297], ["Ta", "1b", 0.0101, 0.5, 0.3744], ["O", "1a", 0.431, 0, 0.4905], ["O", "1a", 0.4422, 0, 0.0071], ["O", "1a", 0.5596, 0, 0.2496], ["O", "1a", 0.5755, 0, 0.7555], ["O", "1b", 0.0739, 0.5, 0.4979], ["O", "1b", 0.081, 0.5, 0.0051], ["O", "1b", 0.935, 0.5, 0.7474], ["O", "1b", 0.9359, 0.5, 0.2509], ["O", "2c", 0.2442, 0.2549, 0.1442], ["O", "2c", 0.2476, 0.2548, 0.357], ["O", "2c", 0.2489, 0.2541, 0.6378], ["O", "2c", 0.2625, 0.2453, 0.8636], ["O", "2c", 0.7392, 0.2506, 0.9004], ["O", "2c", 0.7526, 0.2601, 0.1085], ["O", "2c", 0.7697, 0.2492, 0.3927], ["O", "2c", 0.7734, 0.2509, 0.6009]], "relaxed_in": "r²SCAN+U (U = 2.3 eV on Co)", "starting_structure": "a calculated one from the Materials Project"}, "ground_state": {"method": "r²SCAN+U", "program": "dft", "energy_above_hull_meV_per_atom": 0, "magnetic_order": "antiferromagnetic", "kind_of_order_is_decided_in_this_method": false}, "notes_on_the_results": {"notes": ["Electrons: 40.7 mₑ along b, 49.8 along a and over 100000 along c, with a harmonic mean of 67. Their density-of-states mass, with all bands and valleys, is 15.5 mₑ. Two bands of one spin meet at the edge, to within 5 meV.", "Holes: 3.04 mₑ along a, 3.06 along b and over 10000 along c, with a harmonic mean of 4.57. Their density-of-states mass, with all bands and valleys, is 3.00 mₑ. At the edge's own wavevector, the next band of its spin lies 0.11 eV lower. Among the states within 0.1 eV of the edge, that vertical distance falls to about 0.06 eV.", "The gap of these bands, 1.07 eV, is well under HSE06's, 1.97, but HSE06 can overstate the gaps of such compounds, so either may be the nearer.", "The magnetic cell is twice as large as the crystal's primitive cell. That folds the bands, so the next band can be the same one, brought from another wavevector.", "The remaining notes are on the crystal's structure and ground state.", "The crystal's relaxation began in space group Pmm2 with 40 atoms in the primitive cell, and didn't keep that symmetry."], "on_the_method": {"known_error": "We have no test on magnets or on bands as narrow as its electrons' and holes', whose masses depend strongly on the functional and the U, and whose real carriers often hop as small polarons."}}, "run_times": {"this_property": ["r²SCAN+U single point with band energies, 11 runs (80 atoms, 40 k-points, spin-polarised): from 67 s (bands at 1 k-point) to 14 min (bands at 108 k-points) on 16 vCPUs (AMD EPYC), summing to 86 min.", "BoltzTraP2, band interpolation and Boltzmann transport (80 atoms, 22 bands, 308 irreducible k-points): 5 s on 4 vCPUs (AMD EPYC).", "Together these used 23 vCPU-hours."]}}